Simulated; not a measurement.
{"formula": "AgTeO2(NO3)", "space_group": "Pbcn", "property": "spin–orbit splittings at the band edges", "method": {"name": "r²SCAN with spin–orbit coupling", "program": "dft", "known_error": "In our tests on 11 semiconductors with no atom heavier than tellurium, r²SCAN's split-off energies were typically 5% under the measured ones (in Carrier and Wei, arXiv:cond-mat/0403409), while its gaps are usually too narrow, and its spin splittings have had only one test against measurement (Sakano et al., arXiv:1205.3005)."}, "notes": ["The bands, and so the gap, were made self-consistent with spin–orbit coupling, with no atom moved.", "The crystal has an inversion, which with time reversal keeps every level twofold, so no band's spins are split.", "Coordinates of k are in the reciprocal axes of the conventional cell.", "The remaining notes are on the crystal's structure and ground state.", "r²SCAN puts Cu's and Ag's filled d levels too high, so such a compound's gap is typically 0.8 to 1.5 eV too narrow, and can close."], "structure": {"cell": {"a": 5.561, "b": 14.187, "c": 5.316}, "sites": [["Ag", "4c", 0, 0.1168, 0.25], ["N", "4c", 0, 0.7567, 0.25], ["Te", "4c", 0, 0.4381, 0.25], ["O", "4c", 0, 0.846, 0.25], ["O", "8d", 0.144, 0.2864, 0.6113], ["O", "8d", 0.2056, 0.4772, 0.9369]], "relaxed_in": "r²SCAN", "starting_structure": "a measured one from the Crystallography Open Database"}, "values": {"r²SCAN_gap_without_the_coupling_eV": 2.46, "r²SCAN_gap_with_the_coupling_eV": 2.38, "valence_top_at": "zone-boundary point k = (0.5, 0.5, 0)", "conduction_bottom_at": "near k = (0.46, 0.02, 0)", "valence_spin_splitting_meV": 0, "valence_spin_splitting_coefficient_α_eV_Å": 0, "conduction_spin_splitting_meV": 0, "conduction_spin_splitting_coefficient_α_eV_Å": 0}, "ground_state": {"method": "r²SCAN", "program": "dft", "energy_above_hull_meV_per_atom": 15, "magnetic_order": "none"}, "notes_on_the_results": {"notes": ["Without the coupling, neither edge is a threefold level that lies clear of the other bands, so no split-off energy is given."]}, "run_times": {"this_property": ["r²SCAN+SOC single point with band energies (32 atoms, 24 k-points, with a search for the band edges over many further k-points): 34 s on 16 vCPUs (AMD EPYC)."]}}